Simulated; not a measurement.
{"series": "Ions by the loss of OMe from SiMe₄₋ₙ(OMe)ₙ, in the gas", "what_changes": "the number of Me ligands that OMe replaces, n", "about": "These values are gathered from the members' own records, and the series may have further members that aren't given here. A pair of members is compared in the methods that have both. The methods disagree on it if two put it in opposite orders, each by more than any stated margin, and it's otherwise too close to tell if one is within that margin. Signs are counted likewise. A percentage is null where the mean size is within the margin. Agreement between methods doesn't show that they're right.", "quantities": [{"quantity": "the threshold at 0 K of dissociative attachment, with the electron on what is lost, in eV", "methods_and_checks": ["A threshold is the least energy that an electron has to bring for the parts at rest, with no barrier or resonance calculated, and a negative one means that the step gives out energy. Single points in PySCF, in a triple-zeta basis with diffuse functions (quadruple zeta for CCSD(T)), on ωB97X-D3(BJ) structures, with a shared spin–orbit shift and, unless the value is vertical, zero-point energy. A member may never have been made. Each ion has the lowest form that any start reached. Other isomers weren't searched for, and may lie lower. Thresholds of attachment aren't checked against measurements."], "members": [{"member": "e⁻ + SiMe3(OMe) → SiMe3 + OCH3⁻", "ωB97M-V": 3.61, "PBE0-D3(BJ)": 3.36, "r²SCAN-D4": 3.31, "B2GP-PLYP-D3(BJ)": 3.53, "CCSD(T)": 3.57}, {"member": "e⁻ + SiMe2(OMe)2 → SiMe2(OMe) + OCH3⁻", "ωB97M-V": 3.76, "PBE0-D3(BJ)": 3.5, "r²SCAN-D4": 3.46, "B2GP-PLYP-D3(BJ)": 3.68, "CCSD(T)": 3.73}, {"member": "e⁻ + SiMe(OMe)3 → SiMe(OMe)2 + OCH3⁻", "ωB97M-V": 3.82, "PBE0-D3(BJ)": 3.56, "r²SCAN-D4": 3.51, "B2GP-PLYP-D3(BJ)": 3.74, "CCSD(T)": 3.8}, {"member": "e⁻ + Si(OMe)4 → Si(OMe)3 + OCH3⁻", "ωB97M-V": 3.89, "PBE0-D3(BJ)": 3.64, "r²SCAN-D4": 3.57, "B2GP-PLYP-D3(BJ)": 3.81, "CCSD(T)": 3.88}], "agreement": {"margin": 0.05, "all methods": {"on_each_member's_sign": {"agree": 4, "disagree": 0}, "on_each_pair's_order": {"agree": 5, "disagree": 0, "too_close_to_tell": 1}}, "PBE0-D3(BJ) against ωB97M-V": {"on_each_member's_sign": {"agree": 4, "disagree": 0}, "on_each_pair's_order": {"agree": 6, "disagree": 0}, "mean_difference": -0.255, "mean_absolute_difference_as_percent_of_the_mean_size": 6.8, "mean_absolute_difference_in_changes_between_members_as_percent_of_their_mean_size": 4.4}, "r²SCAN-D4 against ωB97M-V": {"on_each_member's_sign": {"agree": 4, "disagree": 0}, "on_each_pair's_order": {"agree": 5, "disagree": 0, "too_close_to_tell": 1}, "mean_difference": -0.307, "mean_absolute_difference_as_percent_of_the_mean_size": 8.2, "mean_absolute_difference_in_changes_between_members_as_percent_of_their_mean_size": 7.8}, "B2GP-PLYP-D3(BJ) against ωB97M-V": {"on_each_member's_sign": {"agree": 4, "disagree": 0}, "on_each_pair's_order": {"agree": 6, "disagree": 0}, "mean_difference": -0.08, "mean_absolute_difference_as_percent_of_the_mean_size": 2.1, "mean_absolute_difference_in_changes_between_members_as_percent_of_their_mean_size": 0.0}, "CCSD(T) against ωB97M-V": {"on_each_member's_sign": {"agree": 4, "disagree": 0}, "on_each_pair's_order": {"agree": 6, "disagree": 0}, "mean_difference": -0.025, "mean_absolute_difference_as_percent_of_the_mean_size": 0.7, "mean_absolute_difference_in_changes_between_members_as_percent_of_their_mean_size": 11.1}}}, {"quantity": "the threshold at 0 K of dissociative ionisation, in eV", "methods_and_checks": ["A threshold is the least energy that an electron has to bring for the parts at rest, with no barrier or resonance calculated, and a negative one means that the step gives out energy. Single points in PySCF, in a triple-zeta basis with diffuse functions (quadruple zeta for CCSD(T)), on ωB97X-D3(BJ) structures, with a shared spin–orbit shift and, unless the value is vertical, zero-point energy. A member may never have been made. Each ion has the lowest form that any start reached. Other isomers weren't searched for, and may lie lower. The check that follows covers only the members that are marked as within it. On 16 measured thresholds of dissociative ionisation (of halomethanes, three hydrides and three carbonyls), ωB97M-V is off by a mean of 0.25 eV (2.1%), which passes the limit of 3% that was set beforehand, as do its trends."], "members": [{"member": "e⁻ + SiMe3(OMe) → SiMe3⁺ + OCH3 + 2 e⁻", "ωB97M-V": 11.12, "PBE0-D3(BJ)": 10.97, "r²SCAN-D4": 10.99, "B2GP-PLYP-D3(BJ)": 11.19, "CCSD(T)": 11.36}, {"member": "e⁻ + SiMe2(OMe)2 → SiMe2(OMe)⁺ + OCH3 + 2 e⁻", "ωB97M-V": 11.05, "PBE0-D3(BJ)": 10.91, "r²SCAN-D4": 10.92, "B2GP-PLYP-D3(BJ)": 11.09, "CCSD(T)": 11.27}, {"member": "e⁻ + SiMe(OMe)3 → SiMe(OMe)2⁺ + OCH3 + 2 e⁻", "ωB97M-V": 11.08, "PBE0-D3(BJ)": 10.94, "r²SCAN-D4": 10.95, "B2GP-PLYP-D3(BJ)": 11.09, "CCSD(T)": 11.26}, {"member": "e⁻ + Si(OMe)4 → Si(OMe)3⁺ + OCH3 + 2 e⁻", "ωB97M-V": 11.3, "PBE0-D3(BJ)": 11.18, "r²SCAN-D4": 11.17, "B2GP-PLYP-D3(BJ)": 11.29, "CCSD(T)": 11.45}], "agreement": {"margin": 0.05, "all methods": {"on_each_member's_sign": {"agree": 4, "disagree": 0}, "on_each_pair's_order": {"agree": 4, "disagree": 0, "too_close_to_tell": 2}}, "PBE0-D3(BJ) against ωB97M-V": {"on_each_member's_sign": {"agree": 4, "disagree": 0}, "on_each_pair's_order": {"agree": 4, "disagree": 0, "too_close_to_tell": 2}, "mean_difference": -0.138, "mean_absolute_difference_as_percent_of_the_mean_size": 1.2, "mean_absolute_difference_in_changes_between_members_as_percent_of_their_mean_size": 11.4}, "r²SCAN-D4 against ωB97M-V": {"on_each_member's_sign": {"agree": 4, "disagree": 0}, "on_each_pair's_order": {"agree": 4, "disagree": 0, "too_close_to_tell": 2}, "mean_difference": -0.13, "mean_absolute_difference_as_percent_of_the_mean_size": 1.2, "mean_absolute_difference_in_changes_between_members_as_percent_of_their_mean_size": 0.0}, "B2GP-PLYP-D3(BJ) against ωB97M-V": {"on_each_member's_sign": {"agree": 4, "disagree": 0}, "on_each_pair's_order": {"agree": 4, "disagree": 0, "too_close_to_tell": 2}, "mean_difference": 0.0275, "mean_absolute_difference_as_percent_of_the_mean_size": 0.3, "mean_absolute_difference_in_changes_between_members_as_percent_of_their_mean_size": 34.2}, "CCSD(T) against ωB97M-V": {"on_each_member's_sign": {"agree": 4, "disagree": 0}, "on_each_pair's_order": {"agree": 4, "disagree": 0, "too_close_to_tell": 2}, "mean_difference": 0.197, "mean_absolute_difference_as_percent_of_the_mean_size": 1.8, "mean_absolute_difference_in_changes_between_members_as_percent_of_their_mean_size": 39.2}}}, {"quantity": "the threshold at 0 K of dissociative attachment, with the electron on what remains, in eV", "methods_and_checks": ["A threshold is the least energy that an electron has to bring for the parts at rest, with no barrier or resonance calculated, and a negative one means that the step gives out energy. Single points in PySCF, in a triple-zeta basis with diffuse functions (quadruple zeta for CCSD(T)), on ωB97X-D3(BJ) structures, with a shared spin–orbit shift and, unless the value is vertical, zero-point energy. A member may never have been made. Each ion has the lowest form that any start reached. Other isomers weren't searched for, and may lie lower. Thresholds of attachment aren't checked against measurements."], "members": [{"member": "e⁻ + SiMe3(OMe) → SiMe3⁻ + OCH3", "ωB97M-V": 4.15, "PBE0-D3(BJ)": 4.02, "r²SCAN-D4": 4.02, "B2GP-PLYP-D3(BJ)": 4.25, "CCSD(T)": 4.19}, {"member": "e⁻ + SiMe2(OMe)2 → SiMe2(OMe)⁻ + OCH3", "ωB97M-V": 4.19, "PBE0-D3(BJ)": 4.05, "r²SCAN-D4": 4.06, "B2GP-PLYP-D3(BJ)": 4.32, "CCSD(T)": 4.27}, {"member": "e⁻ + SiMe(OMe)3 → SiMe(OMe)2⁻ + OCH3", "ωB97M-V": 4.04, "PBE0-D3(BJ)": 3.93, "r²SCAN-D4": 3.95, "B2GP-PLYP-D3(BJ)": 4.21, "CCSD(T)": 4.17}, {"member": "e⁻ + Si(OMe)4 → Si(OMe)3⁻ + OCH3", "ωB97M-V": 3.82, "PBE0-D3(BJ)": 3.71, "r²SCAN-D4": 3.73, "B2GP-PLYP-D3(BJ)": 4.02, "CCSD(T)": 3.99}], "agreement": {"margin": 0.05, "all methods": {"on_each_member's_sign": {"agree": 4, "disagree": 0}, "on_each_pair's_order": {"agree": 4, "disagree": 0, "too_close_to_tell": 2}}, "PBE0-D3(BJ) against ωB97M-V": {"on_each_member's_sign": {"agree": 4, "disagree": 0}, "on_each_pair's_order": {"agree": 5, "disagree": 0, "too_close_to_tell": 1}, "mean_difference": -0.123, "mean_absolute_difference_as_percent_of_the_mean_size": 3.0, "mean_absolute_difference_in_changes_between_members_as_percent_of_their_mean_size": 9.0}, "r²SCAN-D4 against ωB97M-V": {"on_each_member's_sign": {"agree": 4, "disagree": 0}, "on_each_pair's_order": {"agree": 5, "disagree": 0, "too_close_to_tell": 1}, "mean_difference": -0.11, "mean_absolute_difference_as_percent_of_the_mean_size": 2.7, "mean_absolute_difference_in_changes_between_members_as_percent_of_their_mean_size": 13.1}, "B2GP-PLYP-D3(BJ) against ωB97M-V": {"on_each_member's_sign": {"agree": 4, "disagree": 0}, "on_each_pair's_order": {"agree": 4, "disagree": 0, "too_close_to_tell": 2}, "mean_difference": 0.15, "mean_absolute_difference_as_percent_of_the_mean_size": 3.7, "mean_absolute_difference_in_changes_between_members_as_percent_of_their_mean_size": 27.9}, "CCSD(T) against ωB97M-V": {"on_each_member's_sign": {"agree": 4, "disagree": 0}, "on_each_pair's_order": {"agree": 4, "disagree": 0, "too_close_to_tell": 2}, "mean_difference": 0.105, "mean_absolute_difference_as_percent_of_the_mean_size": 2.6, "mean_absolute_difference_in_changes_between_members_as_percent_of_their_mean_size": 36.1}}}]}